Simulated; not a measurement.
{"property": "adsorption energy", "adsorbate": "SiH3(NMe2)", "adsorbate_name": "(dimethylamino)silane", "adsorbate_formula": "C2H9NSi", "surface": "bare Al(111)", "series": ["Adsorption of the dimethylaminosilanes on bare Al(111), changing the number of amino groups", "Adsorption of the monoaminosilanes on bare Al(111), changing the amino group", "Adsorption of SiH3(NMe2) on the close-packed faces of bare metals, changing the metal"], "definition": "The energy of the slab with one adsorbate, less those of the relaxed clean slab and the free adsorbate, so that a negative one means binding. It has no zero-point, thermal or spin–orbit term.", "method": "Plane-wave PAW DFT, with a dipole correction and Gaussian smearing of 0.2 eV, extrapolated to none. r²SCAN+rVV10 relaxed the slabs at a cutoff of 570 eV with a shifted 2×2 mesh, and their energies are single points with a Γ-centred 3×3 mesh. rev-vdW-DF2 and vdW-DF2 each relaxed the lowest structure and its references again, with no search of its own (so a looser form may be lower in it) and with the slab scaled to its own lattice, at 510 eV (570 for vdW-DF2). The free adsorbate is in a box, at Γ with 0.01 eV of smearing, relaxed from a conformer that the learned potential OrbMol chose. The DFT code's cutoffs are the middle of a smooth edge, and its single points have its search for lower electronic states. The slab's runs have no spin.", "slab": "The slab was cut from the bulk crystal, with 4 atomic layers. The lowest 2 are held at the bulk's places. Its cell has 64 Al, and one adsorbate on one side, which is 0.91 per nm².", "search": "The learned potential PET-MAD with D3 and another learned potential proposed poses from 240 starts and 48 further moves. DFT took a few steps in 10 trials, and went on to relax 5. The search was for the whole molecule, and didn't look for its reactions, whose products may lie much lower. Starts were put in contact, so a barrier may lie between the gas and a structure here.", "known_errors": "Against 16 measured energies of NH₃ and small organic molecules on Cu, Ag, Au and Pt, r²SCAN+rVV10 failed our check. It missed them by 0.22 eV on average (31% of their mean), always binding too strongly, and changes between like cases by 0.22 eV (42%). The other methods' errors in the energies were 11% in rev-vdW-DF2, 34% in vdW-DF2 and 55% in RPBE (4 cases). None of those adsorbates had Si. Against the RPA on its own structures, on Cu, Ru, Mo and TiN, r²SCAN+rVV10 bound molecules more strongly by 0.42 eV on average (44%, in 38 cases), and atoms and radicals by 0.45 eV (12%, in 17). rev-vdW-DF2 did so by 21% and 13%. In 70 random cases, two searches that were at least as thorough as this one differed by over 0.05 eV in five (by up to 1.2 eV, or about 50%), and in a sixth only one of them found a minimum with the molecule whole. So a lower structure is missed in a few per cent or more. In 25 cases, 1.3 to 2 times the area moved the energy by 0.02 eV on average (1%), and 0.19 at most. On ten metallic faces two more held layers moved CO's and O's energies by 0.06 eV on average (2%), and by 0.13 at most.", "adsorption_energy_eV": {"r²SCAN+rVV10": -0.65, "rev-vdW-DF2": -0.68, "vdW-DF2": -0.4}, "agreement": "The 3 functionals agree on the sign. They span 0.28 eV, or 43% of r²SCAN+rVV10's value.", "log10_of_the_desorption_rate_per_s": {"about": "Only an estimate, which takes the binding energy for the barrier. Its prefactor of 1e16 per second is assumed, and could be off by two or three powers of ten. Each 0.1 eV of error in the energy is about another, and r²SCAN+rVV10 mostly binds too strongly, so the true rate is probably higher, and may lie outside the range. A reaction may come first.", "150 °C": {"r²SCAN+rVV10": 8, "range_over_the_functionals": [8, 11]}, "300 °C": {"r²SCAN+rVV10": 10, "range_over_the_functionals": [10, 12]}}, "in_r²SCAN+rVV10": {"geometry": {"about": "A bond here is a distance within 0.4 Å of the sum of two covalent radii, or 0.3 Å with H.", "binding": "Its N is bonded to 1 Al of the surface.", "bonds_to_the_surface": {"adsorbate N (which had bonds to 2 C and 1 Si) to surface Al": {"ang": [2.21], "bond_index_ICOBI": [0.39]}}, "height_of_its_lowest_N_over_the_outermost_Al_ang": 2.68, "its_most_changed_bonds_free_and_adsorbed_ang": {"Si–N": [[1.717, 1.798]], "C–N": [[1.45, 1.487], [1.45, 1.487]]}, "angles_free_and_adsorbed_deg": {"at its bonded N": [[112.9, 120.3, 120.3], [108.1, 108.1, 108.2]]}, "largest_move_in_the_slab_but_for_H_ang": {"Al": 0.48}, "shortest_distance_to_its_periodic_images_ang": 6.52}, "parts_of_the_energy_eV": {"straining_the_slab": 0.25, "straining_the_adsorbate": 0.22, "joining_the_two_in_those_shapes": -1.12}, "rVV10's_term_within_the_whole_eV": -0.34, "bader_charges_e": {"warning": "Some basins in these runs were ill defined or lay off the nuclei, so these charges are less sure than usual.", "net_on_the_adsorbate's_atoms": -0.14, "at_its_closest_bonds_before_and_after": {"adsorbate N (which had bonds to 2 C and 1 Si)": [-1.54, -1.59], "surface Al": [0.01, 0.52]}}, "dipole_of_the_free_adsorbate_debye": 1.03, "work_function_clean_and_covered_eV": [4.17, 3.16], "other_relaxed_structures": [{"binding": "It is split into C2H8NSi (bonded to the surface's Al) and H (bonded to the surface's Al). Within the adsorbate 1 Si–H bond opened.", "energy_from_the_same_zero_eV": -0.51}], "structure": {"about": "In Å, from the slab's nearest atom, with z along the outward normal.", "cell_ang": [[11.281, 0.0, 0.0], [-5.641, 9.77, 0.0], [0.0, 0.0, 28.0]], "adsorbate": ["Si -1.41 0.87 2.88", "H -2.65 0.18 2.45", "H -1.35 2.28 2.45", "H -1.26 0.77 4.35", "C 1.24 0.64 2.73", "N 0.01 -0.01 2.21", "C -0.03 -1.41 2.72", "H 2.11 0.10 2.35", "H 1.25 0.61 3.83", "H 1.29 1.67 2.39", "H 0.83 -1.96 2.34", "H 0.00 -1.41 3.82", "H -0.94 -1.91 2.38"], "nearest_atoms_of_the_slab": ["Al 0.00 0.00 0.00", "Al 1.42 -2.44 -0.52", "Al 2.82 0.00 -0.52", "Al -1.40 2.43 -0.52", "Al -2.80 0.00 -0.52", "Al -1.40 -2.43 -0.54", "Al 1.41 2.44 -0.53", "Al -4.22 2.44 -0.49", "Al 0.00 4.88 -0.48", "Al 0.01 -4.89 -0.49"]}}, "as_the_other_functionals_relaxed_it": {"rev-vdW-DF2": {"lattice_longer_by_percent": 1.3, "bond_from_its_N_to_Al_ang": 2.23}, "vdW-DF2": {"lattice_longer_by_percent": 2.6, "binding": "Its N is near enough to the surface's Al for a long or partial bond.", "distance_from_its_N_to_Al_ang": 2.42}}, "orbital_levels_from_the_vacuum_eV": {"about": "An empty level within 1.2 eV of the vacuum is left out.", "r²SCAN+rVV10": {"free_adsorbate": {"highest_filled": -5.36}}}, "runs_below": "They are those on the slab with its adsorbate, and any that ran out of memory. The references' had like inputs, and are left out with their warnings. The first steps were stopped after six on purpose, which the DFT code can call a failure.", "run_times": ["relaxations with a learned potential, and not DFT (77 atoms): 24 s on one shared H100.", "search for poses with the learned potential PET-MAD-S 1.6.0 and D3 (77 atoms): 536 s on 16 vCPUs (AMD EPYC).", "r²SCAN+rVV10 first steps from several poses in the DFT code, 3 runs (77 atoms): 220 to 404 s each on 8 vCPUs (AMD EPYC).", "r²SCAN+rVV10 relaxation, 4 runs (77 atoms): 29 to 385 s each on 8 vCPUs (AMD EPYC).", "r²SCAN+rVV10 single point, 4 runs (77 atoms): 50 to 163 s each on 8 vCPUs (AMD EPYC).", "rev-vdW-DF2 relaxation (77 atoms): 65 s on 8 vCPUs (AMD EPYC).", "rev-vdW-DF2 single point (77 atoms): 32 s on 8 vCPUs (AMD EPYC).", "vdW-DF2 relaxation (77 atoms): 215 s on 8 vCPUs (AMD EPYC).", "vdW-DF2 single point (77 atoms): 51 s on 8 vCPUs (AMD EPYC)."]}